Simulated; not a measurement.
{"material": "amorphous SiO₂/largely crystalline HfO₂ with an oxide layer of 50% Gd and 50% Ho", "family": "dipole layers between amorphous silica and largely crystalline hafnia", "design": {"dopant": "Ho", "codopant": "Gd", "share": 50}, "added_cations_1e14_per_cm2": {"Gd": 3.63, "Ho": 3.63}, "method": "Learned potentials made this structure. NEP89 quenched the two films, and PET-MAD relaxed them, and then, with every mass set to 25 u, melted the middle of the stack at 5000 K, held it at 3200 K for 4.5 ps, cooled it to 1400 K in 9 ps and then to 100 K, and relaxed it. r²SCAN in VASP at 420 eV (PAW, Γ point, dipole correction) then relaxed it for up to 12 steps, towards 0.12 eV/Å. Atoms tagged 0 stayed where the potentials put them, and those tagged 2 moved as one body. A threshold shift is the vacuum step of a blank, which is the same stack with a layer of HfO₂, less this stack's. The learned potential is poor for open 4f shells, so it melted Y in place of Gd, and only the DFT relaxation tells the two apart. There Gd is trivalent, with its 4f electrons held in the core, so their levels are left out of the gap. The learned potential is poor for open 4f shells, so it melted Y in place of Ho, and only the DFT relaxation tells the two apart. There Ho is trivalent, with its 4f electrons held in the core, so their levels are left out of the gap. Our DFT code has no PAW file of Eu, Gd or Yb with 4f in the core, so VASP calculated these cells. The undoped ones are our DFT code's.", "check_against_measurements": "This method missed its check: for six elements, differences between mean shifts were 0.32 V off, where 0.25 was allowed and predicting no change gives 0.44. That supports a large change's direction, and not its size. The other quantities are unchecked. Measured with Gd alone, in other stacks: about −0.35 V from a cap of unknown dose, though +0.11 V without the gate's silicon overlayer (Caraveo-Frescas et al., Applied Physics Letters, 2012). No measured shift was compared for Ho.", "limits": "There is no silicon channel, gate metal or fixed charge, and the layer was put at the interface by hand. The potentials have no explicit long-range electrostatics. PET-MAD's energies favour large dipoles more than r²SCAN's do, so it probably exaggerates differences between layers. The slab's free faces can set its gap. The melt's height is fixed by an assumed volume for each oxide, which the added thickness mostly repeats.", "note": "This is one small glass. Its step scatters from glass to glass by 0.6 to 1.2 V, depending on the layer, so only the mean of many is a prediction. A state's shares are of its weight inside VASP's PAW spheres, and another division would give other shares.", "caution": "Some of these results are doubtful; see the notes after them.", "zero_of_the_shifts": "The blank only adds HfO₂ to HfO₂, which should shift nothing, yet its vacuum step lies 0.26 ± 0.05 V from that of the stack with no layer, for an unknown cause. So the zero of these shifts is unsure by about that much, and those from the blank were mostly more negative than the measured ones.", "threshold_shift_of_all_cells_V": {"mean": -0.358, "standard_error": 0.07, "cells": 127, "mean_from_the_stack_with_no_layer": -0.099}, "r2SCAN": {"vacuum_step_hafnia_less_silica_eV": 0.418, "slab_gap_eV": 3.694, "highest_filled_state_shares": {"Si": 0.0, "O": 0.93, "Hf": 0.06, "Ho": 0.01, "Gd": 0.0}, "lowest_empty_state_shares": {"Si": 0.35, "O": 0.48, "Hf": 0.0, "Ho": 0.04, "Gd": 0.12}, "threshold_shift_V": -1.659, "largest_force_left_eV_per_angstrom": 0.233, "dopants": {"Gd": {"effective_coordination_number": 4.6, "oxygen_bond_angstrom": 2.25, "share_of_its_oxygens_on_Si": 0.44, "share_of_its_oxygens_on_Hf": 0.44}, "Ho": {"effective_coordination_number": 5.08, "oxygen_bond_angstrom": 2.257, "share_of_its_oxygens_on_Si": 0.28, "share_of_its_oxygens_on_Hf": 0.61}}, "Si_O_Si_bridges": 43, "oxygens_on_one_Si": 10, "O_O_bonds": 0}, "structure_from_the_learned_potentials": {"cell_angstrom": [10.5, 10.5, 29.0], "elements": "Si Si O O O O Si Si O Si Si Si O O Si O O O O O Si Si Si O Si Si O O Si Si O Si O O O O O Si Si O O O O O O O O O O O Si O Si O O O Si O O O Si O O O O O O O O Si Si O O O O O Hf Hf Hf O O O Hf O O O O O Hf O Hf O Hf O O O O Hf O O Hf O Hf Hf Hf O O Hf Hf O Hf O O O O O Hf O O O O O Hf Hf Hf O Hf O Hf O O O O O O Hf O O O O O Hf O Hf O Ho O O O Gd Gd O Ho O O Ho O O O Ho O Gd O Gd", "tags": "11101110100010000010101010011111000100001110011001001010010111100110010111211111121212222121212112221222111211222212111221212112221111222222112111111111111111111111", "positions_angstrom": [[1.095, 8.491, 10.869], [8.055, 1.105, 9.037], [1.88, 5.644, 9.404], [2.651, 1.291, 7.091], [1.222, 7.203, 11.852], [7.541, 9.13, 12.2], [5.999, 9.578, 12.556], [8.625, 1.405, 5.981], [10.035, 8.953, 11.171], [2.862, 2.906, 7.021], [1.826, 6.92, 8.374], [10.411, 3.842, 5.932], [3.795, 6.41, 12.801], [6.499, 3.457, 7.254], [7.624, 4.631, 7.299], [4.256, 3.054, 6.1], [7.015, 5.874, 6.475], [8.949, 10.359, 5.559], [8.695, 6.69, 11.811], [7.37, 8.236, 5.433], [9.638, 1.868, 11.293], [3.783, 0.12, 7.128], [2.951, 4.43, 9.832], [3.461, 9.398, 6.097], [8.574, 8.271, 11.304], [7.291, 8.768, 8.639], [8.755, 1.414, 7.624], [6.258, 0.514, 13.344], [7.564, 1.519, 13.626], [7.878, 3.839, 10.075], [6.857, 2.934, 14.03], [4.412, 6.532, 11.307], [2.096, 7.242, 5.228], [6.136, 8.044, 7.749], [7.091, 1.838, 5.495], [4.274, 5.175, 10.388], [9.135, 4.276, 6.844], [0.604, 6.722, 5.715], [6.324, 7.329, 6.286], [3.176, 3.6, 8.48], [3.998, 2.947, 13.9], [0.518, 1.737, 11.994], [7.252, 2.415, 9.613], [7.843, 4.937, 8.862], [9.776, 2.42, 5.349], [7.774, 8.022, 9.934], [1.196, 8.094, 9.28], [1.421, 3.504, 6.514], [3.222, 7.095, 7.551], [9.442, 3.457, 10.564], [3.409, 7.758, 6.073], [8.639, 8.682, 7.68], [7.21, 5.951, 12.127], [4.869, 7.239, 5.564], [5.408, 8.763, 13.835], [10.0, 7.893, 5.45], [8.78, 8.806, 6.032], [2.307, 9.62, 10.95], [7.026, 10.352, 8.887], [7.249, 4.509, 11.388], [5.313, 3.02, 14.818], [6.01, 6.815, 11.468], [2.117, 3.74, 10.993], [5.224, 0.85, 6.904], [3.758, 9.966, 8.589], [2.927, 6.369, 15.738], [3.891, 7.724, 10.278], [0.204, 5.249, 5.095], [0.657, 6.54, 7.332], [3.772, 9.36, 10.197], [5.748, 2.313, 6.382], [9.286, 0.86, 10.058], [0.953, 4.17, 18.239], [6.18, 2.502, 20.199], [7.829, 2.527, 23.9], [0.125, 9.773, 16.048], [7.269, 6.174, 18.454], [4.843, 4.221, 19.68], [4.652, 7.624, 19.813], [3.151, 8.127, 18.687], [6.16, 0.83, 18.265], [2.579, 6.032, 23.894], [10.142, 7.824, 19.676], [10.27, 2.53, 23.843], [9.996, 6.418, 15.036], [7.831, 6.026, 23.895], [2.572, 9.531, 23.897], [10.224, 7.782, 21.886], [8.975, 7.779, 23.473], [0.584, 7.658, 17.869], [6.388, 9.527, 22.372], [0.925, 2.464, 20.269], [8.976, 0.776, 23.475], [0.85, 6.111, 20.228], [7.502, 4.274, 22.083], [5.983, 7.764, 18.339], [0.745, 1.129, 17.99], [3.722, 0.778, 23.473], [4.975, 0.777, 21.888], [7.504, 0.774, 22.087], [2.261, 2.524, 18.668], [4.975, 7.776, 21.886], [3.723, 7.78, 23.47], [3.725, 4.279, 23.474], [10.021, 0.723, 19.681], [8.506, 0.894, 14.735], [8.923, 5.762, 19.494], [1.139, 6.032, 22.367], [7.252, 9.55, 18.554], [6.132, 6.011, 20.252], [6.389, 6.026, 22.372], [7.503, 7.778, 22.085], [4.975, 4.277, 21.89], [10.226, 0.778, 21.887], [0.8, 9.548, 20.073], [10.272, 6.031, 23.84], [5.514, 10.198, 15.534], [8.587, 2.991, 16.664], [3.627, 2.605, 20.201], [2.253, 7.782, 22.078], [2.254, 0.781, 22.081], [5.789, 9.563, 20.177], [6.388, 2.524, 22.373], [7.486, 2.439, 18.261], [1.136, 9.531, 22.368], [8.94, 2.656, 19.619], [4.83, 0.946, 19.8], [10.267, 9.531, 23.842], [1.139, 2.53, 22.37], [2.578, 2.531, 23.898], [8.545, 7.922, 18.337], [7.006, 5.892, 13.69], [8.726, 9.643, 20.047], [6.484, 4.26, 18.302], [5.014, 9.527, 23.84], [8.976, 4.275, 23.47], [5.02, 2.527, 23.846], [5.021, 6.031, 23.846], [7.824, 9.527, 23.905], [2.254, 4.28, 22.083], [3.663, 5.863, 19.785], [10.239, 4.304, 19.79], [10.225, 4.276, 21.884], [9.96, 1.186, 16.172], [3.846, 9.559, 16.158], [2.073, 9.61, 17.498], [5.428, 1.693, 15.765], [0.806, 2.142, 15.17], [0.884, 4.666, 13.235], [9.29, 8.02, 16.277], [8.146, 4.712, 15.251], [7.59, 6.277, 16.488], [4.924, 6.451, 14.77], [8.338, 1.798, 12.246], [3.581, 3.948, 18.058], [1.452, 6.501, 14.153], [8.696, 0.613, 17.998], [5.569, 4.481, 15.476], [7.072, 9.367, 16.453], [2.293, 6.017, 18.026], [5.013, 9.812, 11.228], [1.875, 2.725, 13.412], [3.289, 0.706, 18.547], [0.442, 5.14, 11.262]]}, "structure_after_r2SCAN": {"cell_angstrom": [10.5, 10.5, 29.0], "elements": "Si Si O O O O Si Si O Si Si Si O O Si O O O O O Si Si Si O Si Si O O Si Si O Si O O O O O Si Si O O O O O O O O O O O Si O Si O O O Si O O O Si O O O O O O O O Si Si O O O O O Hf Hf Hf O O O Hf O O O O O Hf O Hf O Hf O O O O Hf O O Hf O Hf Hf Hf O O Hf Hf O Hf O O O O O Hf O O O O O Hf Hf Hf O Hf O Hf O O O O O O Hf O O O O O Hf O Hf O Ho O O O Gd Gd O Ho O O Ho O O O Ho O Gd O Gd", "tags": "11101110100010000010101010011111000100001110011001001010010111100110010111211111121212222121212112221222111211222212111221212112221111222222112111111111111111111111", "positions_angstrom": [[1.073, 8.576, 10.823], [8.045, 1.109, 9.036], [1.864, 5.65, 9.381], [2.651, 1.291, 7.091], [1.211, 7.3, 11.808], [7.502, 9.234, 12.172], [5.956, 9.728, 12.484], [8.625, 1.405, 5.981], [10.019, 9.032, 11.153], [2.862, 2.906, 7.021], [1.826, 6.92, 8.374], [10.411, 3.842, 5.932], [3.81, 6.562, 12.768], [6.499, 3.457, 7.254], [7.624, 4.631, 7.299], [4.256, 3.054, 6.1], [7.015, 5.874, 6.475], [8.949, 10.359, 5.559], [8.659, 6.774, 11.804], [7.37, 8.236, 5.433], [9.604, 1.892, 11.264], [3.783, 0.12, 7.128], [2.898, 4.42, 9.843], [3.461, 9.398, 6.097], [8.558, 8.36, 11.312], [7.291, 8.768, 8.639], [8.755, 1.414, 7.624], [6.15, 0.716, 13.182], [7.415, 1.778, 13.484], [7.873, 3.835, 10.071], [6.735, 3.224, 13.777], [4.373, 6.579, 11.263], [2.096, 7.242, 5.228], [6.136, 8.044, 7.749], [7.091, 1.838, 5.495], [4.198, 5.179, 10.413], [9.135, 4.276, 6.844], [0.604, 6.722, 5.715], [6.324, 7.329, 6.286], [3.176, 3.6, 8.48], [3.941, 3.112, 13.597], [0.434, 1.723, 12.041], [7.228, 2.425, 9.582], [7.843, 4.937, 8.862], [9.776, 2.42, 5.349], [7.808, 8.054, 9.928], [1.173, 8.114, 9.247], [1.421, 3.504, 6.514], [3.222, 7.095, 7.551], [9.448, 3.455, 10.492], [3.409, 7.758, 6.073], [8.639, 8.682, 7.68], [7.144, 6.042, 12.025], [4.869, 7.239, 5.564], [5.31, 8.968, 13.755], [10.0, 7.893, 5.45], [8.78, 8.806, 6.032], [2.28, 9.696, 10.893], [7.026, 10.352, 8.887], [7.283, 4.566, 11.365], [5.21, 3.304, 14.557], [5.981, 6.846, 11.252], [1.998, 3.754, 10.968], [5.224, 0.85, 6.904], [3.758, 9.966, 8.589], [2.8, 6.76, 15.625], [3.818, 7.754, 10.232], [0.204, 5.249, 5.095], [0.657, 6.54, 7.332], [3.745, 9.388, 10.17], [5.748, 2.313, 6.382], [9.287, 0.861, 10.036], [0.637, 4.681, 17.976], [5.843, 3.008, 19.921], [7.465, 3.049, 23.614], [-0.064, 10.258, 15.883], [6.956, 6.66, 18.194], [4.521, 4.727, 19.406], [4.357, 8.135, 19.539], [2.854, 8.64, 18.435], [5.867, 1.305, 18.043], [2.215, 6.553, 23.608], [9.84, 8.32, 19.425], [9.906, 3.052, 23.557], [9.901, 6.797, 14.919], [7.467, 6.547, 23.61], [2.208, 10.052, 23.612], [9.86, 8.304, 21.601], [8.611, 8.3, 23.187], [0.29, 8.146, 17.633], [6.024, 10.048, 22.087], [0.601, 2.994, 20.003], [8.612, 1.298, 23.189], [0.515, 6.614, 19.956], [7.138, 4.795, 21.798], [5.68, 8.252, 18.058], [0.433, 1.612, 17.823], [3.358, 1.3, 23.187], [4.611, 1.299, 21.603], [7.14, 1.296, 21.801], [1.948, 3.039, 18.414], [4.611, 8.298, 21.6], [3.359, 8.301, 23.184], [3.361, 4.801, 23.189], [9.694, 1.22, 19.461], [8.346, 1.209, 14.621], [8.608, 6.209, 19.173], [0.775, 6.553, 22.081], [6.959, 10.034, 18.339], [5.82, 6.528, 19.97], [6.025, 6.547, 22.086], [7.139, 8.3, 21.799], [4.611, 4.799, 21.604], [9.862, 1.3, 21.602], [0.475, 10.047, 19.821], [9.908, 6.552, 23.554], [5.276, 10.533, 15.316], [8.348, 3.423, 16.481], [3.309, 3.118, 19.922], [1.889, 8.304, 21.793], [1.89, 1.303, 21.796], [5.46, 10.059, 19.91], [6.024, 3.046, 22.087], [7.162, 2.92, 18.035], [0.772, 10.053, 22.082], [8.622, 3.149, 19.365], [4.505, 1.453, 19.531], [9.903, 10.053, 23.557], [0.775, 3.052, 22.084], [2.214, 3.052, 23.613], [8.242, 8.393, 18.105], [6.858, 6.112, 13.567], [8.406, 10.133, 19.808], [6.182, 4.746, 18.054], [4.65, 10.048, 23.555], [8.612, 4.797, 23.185], [4.656, 3.048, 23.561], [4.657, 6.552, 23.56], [7.46, 10.049, 23.62], [1.89, 4.802, 21.798], [3.367, 6.376, 19.509], [9.922, 4.79, 19.527], [9.861, 4.798, 21.599], [9.713, 1.646, 16.074], [3.531, 10.064, 15.885], [1.813, 10.118, 17.284], [5.341, 2.0, 15.523], [0.605, 2.625, 15.158], [0.788, 4.862, 13.189], [9.068, 8.528, 16.049], [8.213, 5.158, 15.087], [7.275, 6.702, 16.208], [4.867, 6.721, 14.76], [8.229, 1.91, 12.103], [3.27, 4.455, 17.804], [1.367, 6.722, 14.064], [8.39, 1.089, 17.78], [5.314, 4.737, 15.261], [6.828, 9.801, 16.264], [1.987, 6.513, 17.825], [5.0, 9.874, 11.135], [1.791, 2.873, 13.376], [2.984, 1.238, 18.263], [0.339, 5.254, 11.204]]}, "notes_on_the_results": {"known_limit": "Where our DFT code holds a lanthanide's 4f shell in the core, it uses pslibrary's PAW files with an added f projector. That projector was set by agreement with VASP, so a repeat in VASP isn't wholly independent. "}, "run_times": ["melt and quench of 2 cells with the learned potential PET-MAD, 64 runs (164 atoms): 2,110 to 5,670 s each on 4 vCPUs (AMD EPYC, Intel Xeon).", "r²SCAN relaxation in VASP, 128 runs (164 atoms): 1,532 to 10,243 s each on 16 vCPUs (AMD EPYC, Intel Xeon).", "HSE06 single point in VASP, 4 runs (164 atoms): 1,679 to 2,540 s each on 16 vCPUs (AMD EPYC, Intel Xeon)."]}